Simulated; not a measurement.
{"formula": "In2AlP3", "space_group": "I-4m2", "property": "effective masses", "method": {"name": "r²SCAN without spin–orbit coupling or phonons, as the bare bands' conductivity masses, averaged over each edge's carriers at 300 K", "program": "The DFT code and BoltzTraP2 26.3.1", "known_error": "In our tests against HSE06 with spin–orbit coupling, r²SCAN's mean masses were 8% off for the electrons of 12 semiconductors and 13% off for the holes of nine, which were mostly too light."}, "notes": ["A carrier's mass is the harmonic mean over directions.", "The distance to the next band is the least at one k-point, among the states within 0.1 eV of the edge.", "Spin–orbit coupling on its heavy atoms can change the masses markedly.", "Spin–orbit coupling splits a degenerate valence top, and can make the holes' density-of-states mass lighter.", "The remaining notes are on the crystal's structure and ground state.", "The gap in r²SCAN is typically 20 to 30% too narrow, by our tests."], "structure": {"cell": {"a": 4.067, "c": 17.308}, "sites": [["In", "4e", 0, 0, 0.3377], ["Al", "2a", 0, 0, 0], ["P", "2c", 0, 0.5, 0.25], ["P", "4f", 0, 0.5, 0.5737]], "relaxed_in": "r²SCAN", "starting_structure": "a calculated one, made by putting other elements into a structure from the Materials Project or the Crystallography Open Database and relaxing it with the learned potential PET-OMat"}, "values": {"electron_mass_mₑ": 0.16, "electron_masses_by_direction_mₑ": {"in the ab plane": 0.14, "along c": 0.24}, "electron_density_of_states_mass_mₑ": 0.16, "effective_density_of_conduction_states_at_300_K_per_cm3": 1.6e+18, "conduction_bottom_at": "Γ", "distance_to_the_next_conduction_band_eV": 0.37, "hole_mass_mₑ": 0.45, "hole_masses_by_direction_mₑ": {"in the ab plane": 0.42, "along c": 0.55}, "hole_density_of_states_mass_mₑ": 1.0, "effective_density_of_valence_states_at_300_K_per_cm3": 2.6e+19, "valence_top_at": "Γ", "distance_to_the_next_valence_band_eV": 0.0}, "ground_state": {"method": "r²SCAN", "program": "dft", "energy_above_hull_meV_per_atom": 15, "magnetic_order": "none"}, "notes_on_the_results": {"notes": ["Two bands meet at the valence top."]}, "run_times": {"this_property": ["r²SCAN single point with band energies, 4 runs (6 atoms, 64 k-points): from 8 s (bands at 48 k-points) to 22 s (bands at 252 k-points) on 4 vCPUs (AMD EPYC), summing to 68 s.", "r²SCAN single point with band energies, 2 runs (6 atoms, 64 k-points, bands at 320 k-points): 8 to 9 s each on 16 vCPUs (AMD EPYC).", "BoltzTraP2, band interpolation and Boltzmann transport (6 atoms, 5 bands, 695 irreducible k-points): 27 s on 4 vCPUs (AMD EPYC).", "Together these used 11 vCPU-minutes."]}}